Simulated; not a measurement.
{"material": "amorphous B₀.₅Si₀.₅O₁.₀₇N₀.₄₆ on GaN", "family": "amorphous insulators on GaN and silicon carbide", "design": {"channel": "GaN", "host": "B", "guest": "Si", "share": 0.5, "nitrogen": 0.3}, "what": "one cell of amorphous B₀.₅Si₀.₅O₁.₀₇N₀.₄₆", "formula": "B25N23O53Si25", "method": "Quenched from the melt with the learned potential PET-MAD, which also gave the vibrations, and relaxed with its cell in r²SCAN (our DFT code). The gap with vibrations is from one snapshot, so its difference from the gap at rest is noisy. A gap is at Γ. It passes over one filled level for every 20 anions, and up to as many empty ones that are spread over fewer than ten atoms. The optical permittivity is from r²SCAN in VASP.", "check_against_measurements": {"summary": "Barriers for holes were compared with 18 photoemission values from three groups, mostly of simple oxides on GaN. A change of insulator within one group's values was 0.63 eV off, against 1.03 eV for predicting no change, but among the metal oxides alone it was hardly better than predicting no change. Barriers for electrons failed the same check (1.6 eV off, no better than no change), and oxynitrides, the interface's own dipole and the other properties are unchecked.", "properties": {"barrier for holes": {"bar": "missed, with an error in a change of 0.63 eV, where 0.5 was allowed and predicting no change gives 1.03", "least_change_taken_as_resolved": "0.65 eV"}}, "failed": {"barrier for electrons": "an error in a change of 1.63 eV, against a bar of 0.50 and 1.60 for predicting no change"}}, "known_limit": "Against 12 measured cases on GaN and SiC, ten of this method's conduction edges were within about 0.8 eV, as often high as low. MgO's was about 3 eV too low, and that of an oxide of Al and Ti 1.5 eV too high. So a change in the barrier for electrons between insulators was no better than predicting none.", "caveats": ["By our own rule, a cell is partly crystallised if its cations' strongest Bragg peak is over half a perfect crystal's. Glassy ones have 0.15 to 0.4 of it, and some lie between.", "The hybrid's gaps of these glasses can miss those of real films by about 2 eV either way. Silica's is 9.9 eV against a measured 8.9 (Afanas'ev and Stesmans, 2000), and MgO's barriers on GaN are 2.3 eV for holes and 0.1 for electrons, against a measured 1.2 and 2.8 (Supardan and colleagues, 2019)."], "quench_ps": 13.8, "partly_crystallised": false, "density_g_cm3": 2.044, "optical_permittivity_zz": 2.364, "gap_ev": {"r2scan": 4.839, "hse06": 5.81, "dielectric_dependent_pbe0": 7.831, "dielectric_dependent_pbe0_with_vibrations": 7.677}, "cations": {"B": {"anions_around": 2.96, "median_bond_angstrom": 1.386}, "Si": {"anions_around": 3.88, "median_bond_angstrom": 1.634}}, "largest_force_left_ev_angstrom": 0.053, "structure_from_learned_potential": {"lattice_angstrom": [[12.037, 0.0, 0.0], [0.0, 12.037, 0.0], [0.0, 0.0, 12.037]], "sites_fractional": [["O", 0.3208, 0.1654, 0.7182], ["N", 0.4447, 0.6392, 0.3666], ["Si", 0.4853, 0.4571, 0.9792], ["O", 0.7458, 0.4594, 0.8968], ["Si", 0.986, 0.9692, 0.2059], ["Si", 0.1839, 0.707, 0.9919], ["O", 0.6816, 0.2986, 0.8147], ["B", 0.0237, 0.5174, 0.7263], ["B", 0.5943, 0.037, 0.5959], ["O", 0.0801, 0.5893, 0.3273], ["O", 0.1238, 0.6605, 0.5339], ["O", 0.4652, 0.1715, 0.3519], ["Si", 0.6447, 0.7175, 0.3059], ["B", 0.5827, 0.9098, 0.4458], ["O", 0.1691, 0.0438, 0.7539], ["B", 0.7591, 0.02, 0.7196], ["O", 0.7495, 0.9595, 0.297], ["Si", 0.8254, 0.8625, 0.3532], ["N", 0.2627, 0.2699, 0.3568], ["B", 0.1045, 0.1061, 0.4961], ["N", 0.7478, 0.5941, 0.0938], ["O", 0.8164, 0.0915, 0.7877], ["O", 0.5623, 0.5565, 0.0273], ["B", 0.9055, 0.9485, 0.0006], ["O", 0.5059, 0.1581, 0.0478], ["O", 0.0415, 0.4378, 0.2064], ["B", 0.9114, 0.4708, 0.5545], ["N", 0.9069, 0.5033, 0.67], ["N", 0.2334, 0.4805, 0.4392], ["O", 0.3837, 0.2505, 0.1699], ["O", 0.6564, 0.0591, 0.6873], ["B", 0.1725, 0.3533, 0.7698], ["Si", 0.5908, 0.3827, 0.754], ["O", 0.1452, 0.8246, 0.6878], ["O", 0.9123, 0.4519, 0.0229], ["N", 0.5759, 0.7942, 0.3977], ["B", 0.0067, 0.331, 0.1961], ["Si", 0.9381, 0.7383, 0.9689], ["O", 0.293, 0.0644, 0.2584], ["O", 0.1793, 0.5909, 0.0578], ["N", 0.2924, 0.7829, 0.9943], ["O", 0.3123, 0.8539, 0.2074], ["B", 0.312, 0.4421, 0.5254], ["O", 0.8917, 0.8592, 0.9305], ["Si", 0.0682, 0.7225, 0.642], ["O", 0.9743, 0.2844, 0.0966], ["N", 0.9608, 0.896, 0.3304], ["O", 0.4261, 0.4247, 0.347], ["Si", 0.6012, 0.0668, 0.0366], ["O", 0.2991, 0.9494, 0.6079], ["Si", 0.8257, 0.1364, 0.9133], ["O", 0.5888, 0.9284, 0.5569], ["B", 0.4649, 0.7452, 0.4212], ["O", 0.7957, 0.8429, 0.4817], ["B", 0.0056, 0.1583, 0.3006], ["Si", 0.1125, 0.5525, 0.4538], ["O", 0.6437, 0.2992, 0.5248], ["O", 0.9544, 0.0989, 0.2185], ["O", 0.3557, 0.4841, 0.0018], ["O", 0.8126, 0.4452, 0.4976], ["O", 0.9185, 0.0558, 0.9693], ["N", 0.7538, 0.6971, 0.6601], ["N", 0.3917, 0.7995, 0.4895], ["Si", 0.4734, 0.5186, 0.4329], ["B", 0.2468, 0.2577, 0.4783], ["N", 0.5706, 0.0007, 0.3704], ["N", 0.6709, 0.4721, 0.6709], ["B", 0.3455, 0.8736, 0.5481], ["Si", 0.7793, 0.5686, 0.6832], ["O", 0.2629, 0.449, 0.204], ["N", 0.0841, 0.9979, 0.5507], ["O", 0.933, 0.7096, 0.1023], ["Si", 0.3604, 0.291, 0.6852], ["Si", 0.2946, 0.5381, 0.1097], ["O", 0.0116, 0.2707, 0.2918], ["B", 0.2119, 0.1511, 0.7536], ["B", 0.5605, 0.2419, 0.5792], ["B", 0.9151, 0.3374, 0.0156], ["N", 0.5411, 0.1271, 0.5361], ["O", 0.9074, 0.9211, 0.1108], ["O", 0.291, 0.3736, 0.7669], ["N", 0.5054, 0.2985, 0.6734], ["Si", 0.169, 0.953, 0.6561], ["O", 0.0084, 0.4736, 0.4945], ["O", 0.4048, 0.5066, 0.5502], ["B", 0.7612, 0.345, 0.88], ["Si", 0.0604, 0.9548, 0.4158], ["O", 0.5467, 0.9554, 0.9783], ["B", 0.6297, 0.5924, 0.1097], ["Si", 0.2902, 0.4084, 0.3285], ["O", 0.6066, 0.5034, 0.4513], ["N", 0.3078, 0.3274, 0.555], ["O", 0.1467, 0.238, 0.7838], ["Si", 0.6834, 0.4282, 0.5347], ["O", 0.0691, 0.7401, 0.9381], ["N", 0.8476, 0.2793, 0.9322], ["N", 0.5817, 0.6307, 0.2166], ["O", 0.1169, 0.9568, 0.1732], ["N", 0.0917, 0.4325, 0.7544], ["O", 0.052, 0.6316, 0.7381], ["O", 0.8697, 0.6385, 0.9094], ["N", 0.7771, 0.7439, 0.2781], ["B", 0.547, 0.9097, 0.0842], ["B", 0.0085, 0.5278, 0.2644], ["B", 0.4668, 0.2535, 0.0924], ["N", 0.0533, 0.0974, 0.3895], ["Si", 0.2286, 0.9465, 0.2509], ["N", 0.6069, 0.9869, 0.1566], ["O", 0.5133, 0.3499, 0.0552], ["O", 0.8036, 0.9223, 0.6844], ["O", 0.1795, 0.1818, 0.5306], ["N", 0.3756, 0.6405, 0.165], ["O", 0.5137, 0.4403, 0.849], ["O", 0.8998, 0.5605, 0.2583], ["B", 0.6404, 0.9854, 0.2709], ["B", 0.5248, 0.1024, 0.4183], ["O", 0.7116, 0.1123, 0.9818], ["O", 0.1803, 0.9085, 0.3716], ["B", 0.4621, 0.6312, 0.2466], ["Si", 0.3501, 0.1833, 0.2828], ["Si", 0.8224, 0.8076, 0.6134], ["Si", 0.3658, 0.7747, 0.1107], ["Si", 0.817, 0.5362, 0.9809], ["Si", 0.8416, 0.6544, 0.1848], ["O", 0.9557, 0.7838, 0.6026], ["O", 0.4963, 0.8135, 0.1098]]}, "structure_after_r2scan": {"lattice_angstrom": [[11.881, 0.032, 0.33], [0.032, 12.132, -0.29], [0.33, -0.29, 12.089]], "sites_fractional": [["O", 0.3053, 0.1789, 0.7218], ["N", 0.4426, 0.6355, 0.3784], ["Si", 0.4895, 0.4396, 0.988], ["O", 0.7543, 0.4556, 0.895], ["Si", 0.0037, 0.9643, 0.195], ["Si", 0.1997, 0.6944, 0.0029], ["O", 0.6864, 0.3012, 0.8041], ["B", 0.0122, 0.5382, 0.7234], ["B", 0.5819, 0.045, 0.5949], ["O", 0.0917, 0.5792, 0.3288], ["O", 0.1189, 0.6658, 0.5338], ["O", 0.4684, 0.1704, 0.349], ["Si", 0.6453, 0.7193, 0.3082], ["B", 0.5724, 0.9116, 0.4469], ["O", 0.1426, 0.0673, 0.748], ["B", 0.7414, 0.0234, 0.718], ["O", 0.7499, 0.966, 0.2938], ["Si", 0.8252, 0.871, 0.3459], ["N", 0.2645, 0.27, 0.3638], ["B", 0.097, 0.116, 0.4937], ["N", 0.7583, 0.5864, 0.0967], ["O", 0.7982, 0.088, 0.7918], ["O", 0.5734, 0.5228, 0.0495], ["B", 0.92, 0.9438, 0.9885], ["O", 0.4922, 0.1292, 0.0524], ["O", 0.0295, 0.4376, 0.2005], ["B", 0.9102, 0.4731, 0.5522], ["N", 0.8999, 0.5155, 0.6652], ["N", 0.2381, 0.4814, 0.4495], ["O", 0.3847, 0.2487, 0.1738], ["O", 0.6444, 0.0705, 0.6835], ["B", 0.1598, 0.3768, 0.769], ["Si", 0.5918, 0.3846, 0.7539], ["O", 0.1245, 0.8444, 0.6834], ["O", 0.9242, 0.4447, 0.0104], ["N", 0.5676, 0.7956, 0.4012], ["B", 0.0008, 0.3298, 0.1914], ["Si", 0.9557, 0.73, 0.9627], ["O", 0.297, 0.0631, 0.2571], ["O", 0.184, 0.5895, 0.079], ["N", 0.3131, 0.7635, 0.0025], ["O", 0.3391, 0.854, 0.2103], ["B", 0.3118, 0.4439, 0.5345], ["O", 0.9159, 0.8493, 0.9208], ["Si", 0.0543, 0.7372, 0.6371], ["O", 0.9621, 0.2806, 0.0951], ["N", 0.9634, 0.9033, 0.321], ["O", 0.4333, 0.4238, 0.3471], ["Si", 0.6015, 0.0513, 0.0411], ["O", 0.2863, 0.9629, 0.6082], ["Si", 0.8216, 0.1313, 0.9154], ["O", 0.5727, 0.9362, 0.5576], ["B", 0.4588, 0.7422, 0.4345], ["O", 0.7889, 0.8522, 0.4735], ["B", 0.0188, 0.1607, 0.2927], ["Si", 0.1154, 0.5529, 0.4565], ["O", 0.6411, 0.2998, 0.5218], ["O", 0.9859, 0.096, 0.2051], ["O", 0.36, 0.4725, 0.0192], ["O", 0.8145, 0.4407, 0.4958], ["O", 0.9183, 0.0489, 0.9553], ["N", 0.7411, 0.7009, 0.6435], ["N", 0.3846, 0.7934, 0.5112], ["Si", 0.4753, 0.5175, 0.4382], ["B", 0.2431, 0.2622, 0.485], ["N", 0.5646, 0.9978, 0.3713], ["N", 0.665, 0.4762, 0.6697], ["B", 0.3368, 0.8772, 0.5606], ["Si", 0.7691, 0.5774, 0.6762], ["O", 0.2621, 0.4458, 0.218], ["N", 0.0731, 0.0097, 0.5449], ["O", 0.9404, 0.7117, 0.0965], ["Si", 0.3529, 0.3004, 0.6899], ["Si", 0.2972, 0.5341, 0.1276], ["O", 0.0148, 0.2721, 0.2846], ["B", 0.1911, 0.1721, 0.7515], ["B", 0.5554, 0.2458, 0.5784], ["B", 0.9142, 0.3317, 0.0103], ["N", 0.5334, 0.1323, 0.5346], ["O", 0.9268, 0.923, 0.0982], ["O", 0.2814, 0.3895, 0.7706], ["N", 0.5009, 0.3025, 0.6772], ["Si", 0.1504, 0.9703, 0.6521], ["O", 0.0107, 0.4726, 0.4923], ["O", 0.4066, 0.5052, 0.5576], ["B", 0.7646, 0.3416, 0.8736], ["Si", 0.059, 0.9636, 0.4091], ["O", 0.5695, 0.9343, 0.9762], ["B", 0.6395, 0.5757, 0.1216], ["Si", 0.2959, 0.4056, 0.3365], ["O", 0.6097, 0.5006, 0.4517], ["N", 0.3056, 0.3308, 0.5605], ["O", 0.1272, 0.2632, 0.7818], ["Si", 0.6818, 0.4277, 0.533], ["O", 0.0912, 0.7221, 0.9396], ["N", 0.8452, 0.2737, 0.9285], ["N", 0.5883, 0.6205, 0.2277], ["O", 0.137, 0.9375, 0.1659], ["N", 0.0858, 0.4609, 0.7531], ["O", 0.0291, 0.6556, 0.7351], ["O", 0.8815, 0.6314, 0.9091], ["N", 0.7765, 0.753, 0.2707], ["B", 0.5648, 0.89, 0.0807], ["B", 0.0127, 0.5305, 0.2656], ["B", 0.4618, 0.2339, 0.0864], ["N", 0.0533, 0.1051, 0.3862], ["Si", 0.2424, 0.9413, 0.2483], ["N", 0.6084, 0.9741, 0.1572], ["O", 0.5111, 0.3179, 0.0319], ["O", 0.7834, 0.9238, 0.6804], ["O", 0.1695, 0.1908, 0.5346], ["N", 0.3834, 0.6343, 0.1784], ["O", 0.5164, 0.4425, 0.8564], ["O", 0.9102, 0.5824, 0.2645], ["B", 0.6384, 0.9814, 0.2706], ["B", 0.5205, 0.1029, 0.4176], ["O", 0.7111, 0.1135, 0.9983], ["O", 0.183, 0.9116, 0.3677], ["B", 0.4666, 0.624, 0.2592], ["Si", 0.3524, 0.1816, 0.2851], ["Si", 0.8095, 0.8128, 0.6017], ["Si", 0.3857, 0.7609, 0.1155], ["Si", 0.8287, 0.5297, 0.9773], ["Si", 0.8487, 0.6581, 0.1815], ["O", 0.9455, 0.7928, 0.5876], ["O", 0.5207, 0.7904, 0.1016]]}, "run_times": ["r²SCAN and HSE06 on the channel's crystal in our DFT code (4 atoms): 11 s on 16 vCPUs (Intel Xeon).", "melt, quench and vibrations of the glass with PET-MAD, 6 runs (126 atoms): 2,983 to 3,091 s each on 4 vCPUs (AMD EPYC).", "r²SCAN relaxation of the glass in our DFT code, 6 runs (126 atoms): 103 to 476 s each on 16 vCPUs (AMD EPYC).", "levels of the glass in our DFT code, once with HSE06 and twice with dielectric-dependent PBE0, 6 runs (126 atoms): 282 to 423 s each on 16 vCPUs (AMD EPYC, Intel Xeon).", "melt and quench of the insulator on the channel with PET-MAD, 10 runs (312 atoms): 1,019 to 1,693 s each on 16 vCPUs (AMD EPYC, Intel Xeon).", "r²SCAN relaxation of the stack in our DFT code, 10 runs (402 atoms): 353 to 1,371 s each on 16 vCPUs (AMD EPYC, Intel Xeon)."]}